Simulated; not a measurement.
{"formula": "CaB4O7", "space_group": "P2_1/c", "property": "relaxed structure and ground state", "method": {"name": "revPBE", "program": "dft", "in_general": "The crystal is relaxed with density functional theory in a plane-wave PAW code, using revPBE, a GGA functional, with spin. DFT starts from a learned potential's guess (PET-MAD or PET-OMat) where that lies near the starting structure, and from the starting structure too where the guess goes far. A few collinear magnetic orders are tried wherever a moment survives, and the relaxation keeps the starting symmetry unless such an order lowers it. All this is at 0 K, for perfectly ordered crystals, without zero-point energy, spin–orbit coupling, a Hubbard U or long-range dispersion forces."}, "values": {"volume_Å3_per_atom": 10.66, "density_g_per_cm3": 2.54, "formation_energy_eV_per_atom": -2.474, "band_gap_eV": 5.68, "least_direct_gap_eV": 5.68, "magnetic_order": "none"}, "structure": {"cell": {"a": 8.056, "b": 9.997, "c": 14.711, "beta": 120.28}, "sites": [["Ca", "4e", 0.0017, 0.1111, 0.34], ["Ca", "4e", 0.3492, 0.0838, 0.0551], ["B", "4e", 0.082, 0.5744, 0.6842], ["B", "4e", 0.1372, 0.7116, 0.557], ["B", "4e", 0.2281, 0.1155, 0.8037], ["B", "4e", 0.2209, 0.174, 0.2085], ["B", "4e", 0.2729, 0.6718, 0.8718], ["B", "4e", 0.2907, 0.5824, 0.0372], ["B", "4e", 0.2973, 0.1126, 0.6528], ["B", "4e", 0.4376, 0.7123, 0.5435], ["O", "4e", -0.0035, 0.1528, 0.9195], ["O", "4e", 0.0789, 0.0323, 0.8045], ["O", "4e", 0.131, 0.6508, 0.0494], ["O", "4e", 0.16, 0.2426, 0.2674], ["O", "4e", 0.1923, 0.0427, 0.1801], ["O", "4e", 0.2166, 0.5755, 0.919], ["O", "4e", 0.2117, 0.6719, 0.7655], ["O", "4e", 0.2676, 0.6383, 0.5442], ["O", "4e", 0.2702, 0.0448, 0.726], ["O", "4e", 0.3074, 0.0573, 0.5717], ["O", "4e", 0.3056, 0.2539, 0.6589], ["O", "4e", 0.3881, 0.7217, 0.4302], ["O", "4e", 0.4, 0.1164, 0.9096], ["O", "4e", 0.4637, 0.6595, 0.0912]], "relaxed_in": "revPBE", "starting_structure": "a measured one from the Crystallography Open Database", "before_relaxation": {"space_group": "P2_1/c", "cell": {"a": 7.85, "b": 9.95, "c": 14.381, "beta": 120.96}, "sites": [["Ca", "4e", 0.0176, 0.1179, 0.3476], ["Ca", "4e", 0.3633, 0.0809, 0.0667], ["B", "4e", 0.083, 0.568, 0.681], ["B", "4e", 0.131, 0.709, 0.551], ["B", "4e", 0.221, 0.108, 0.802], ["B", "4e", 0.224, 0.18, 0.208], ["B", "4e", 0.278, 0.673, 0.869], ["B", "4e", 0.29, 0.586, 0.035], ["B", "4e", 0.303, 0.106, 0.654], ["B", "4e", 0.436, 0.707, 0.541], ["O", "4e", 0.008, 0.147, 0.926], ["O", "4e", 0.069, 0.025, 0.802], ["O", "4e", 0.121, 0.654, 0.044], ["O", "4e", 0.149, 0.25, 0.261], ["O", "4e", 0.197, 0.049, 0.178], ["O", "4e", 0.219, 0.577, 0.916], ["O", "4e", 0.221, 0.668, 0.761], ["O", "4e", 0.259, 0.637, 0.538], ["O", "4e", 0.272, 0.037, 0.725], ["O", "4e", 0.31, 0.054, 0.57], ["O", "4e", 0.317, 0.248, 0.663], ["O", "4e", 0.386, 0.719, 0.426], ["O", "4e", 0.397, 0.11, 0.912], ["O", "4e", 0.471, 0.665, 0.093]]}}, "measured": ["The calculation began from the structure of COD 1531019 (Zayakina and Brovkin, Kristallografiya, 1977)."], "notes_on_the_results": {"notes": ["Relaxed CaB₄O₇: space group P2_1/c, 96 atoms in the primitive cell, 10.66 Å³ per atom, 2.54 g/cm³", "Neighbours: Ca1 has 8 O (7 at 2.37 to 2.72 and 1 at 3.08 Å) [1 more O at 3.47 Å]. Ca2 has 7 O at 2.30 to 2.74 Å [1 more O at 3.24 Å]. B1, B3, B6 and B8 have 4 O at 1.42 to 1.56 Å. B2, B4, B5 and B7 have 3 O at 1.35 to 1.42 Å. O1 has 2 B at 1.41 and 1.54 Å (118° apart) and 2 Ca at 2.61 and 2.64 Å. O2, O4, O6, O9, O11 and O12 have 2 B at 1.38 to 1.53 Å (117 to 128° apart) and 1 Ca at 2.37 to 2.45 Å. O3 and O8 have 2 B (1 at 1.37 to 1.38 and 1 at 1.54 to 1.56 Å) (117 to 119° apart) and 1 Ca at 2.30 to 2.39 Å. O5 and O7 have 2 B at 1.36 to 1.49 Å (128 to 139° apart) and 1 Ca at 2.72 to 2.74 Å. O10 has 2 B at 1.35 and 1.47 Å (131° apart) and 1 Ca at 3.08 Å. O13 has 2 B at 1.47 and 1.48 Å (129° apart) and 2 Ca at 2.40 and 2.70 Å. O14 has 2 B at 1.42 and 1.43 Å (110° apart). The shortest Ca–B distance is 2.90 Å and Ca–Ca 3.91 Å.", "Formation energy: −2.474 eV per atom, from fcc Ca (space group Fm-3m), α-rhombohedral B (space group R-3m) and O₂ molecules.", "Magnetism: no moments survive from a start with parallel spins.", "Band gap (revPBE): 5.68 eV, direct, at Γ."]}, "run_times": {"this_calculation": ["The learned potential PET-MAD, first guess at the structure, which DFT may not use (96 atoms): 63 s on 4 vCPUs (AMD EPYC).", "revPBE single point, 2 runs (96 atoms): 48 s (40 k-points) and 50 s (12 k-points, spin-polarised) on 16 vCPUs (Intel Xeon).", "revPBE relaxation (96 atoms, 12 k-points, 7 steps): 21 s on 16 vCPUs (AMD EPYC).", "revPBE single point with band energies, 2 runs (96 atoms, 12 k-points): 15 s (bands at 5 k-points) and 1.9 min (bands at 49 k-points) on 16 vCPUs.", "Together these used 71 vCPU-minutes."]}}